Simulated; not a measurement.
{"formula": "LaRhIrGe2", "space_group": "P4/nmm", "property": "surface energy and work function", "of": {"face": "(0 0 1)", "terminations": ["Ge, with 2 Rh at 1.28 Å beneath it as cut", "La, with Ir at 1.17 Å beneath it as cut"]}, "method": {"name": "r²SCAN on a slab", "program": "dft", "known_error": "In our r²SCAN tests, work functions were 0.2 eV too low on average and up to 0.7 (37 faces of 16 crystals), and five elements' mean surface energies within 21% of measurement; compounds' are untested."}, "notes": ["The surface stress is rough: in our test on one face of a metal, it went from 0.8 to 1.9 N/m with the mesh and the thickness.", "The cut breaks 21.5 La–Ge (3.31 Å), 21.5 La–Rh (3.36 Å) and 5.4 Ir–Ge (2.47 Å) bonds per nm², for the two new faces together.", "The slab's two sides differ, so its energy and stress are their means, and any pair of numbers is in the order of the terminations.", "The slab is bare and stoichiometric. A learned potential (PET-OMat) chose its cut and starting positions, from which r²SCAN relaxed it, with its middle held. A reconstruction may have been missed, and no other thickness was tried.", "The values leave out spin–orbit coupling."], "values": {"mean_surface_energy_J_per_m2": 1.38, "work_function_eV": [4.97, 1.89], "mean_tensile_surface_stress_averaged_over_directions_N_per_m": 1.3, "outer_atoms_move_out_from_slab_middle_A": [{"Ge": -0.14}, {"La": -0.17}]}, "structure": {"origin_choice": 2, "cell": {"a": 4.312, "c": 10.061}, "sites": [["La", "2c", 0.25, 0.25, 0.2562], ["Rh", "2a", 0.75, 0.25, 0], ["Ir", "2c", 0.25, 0.25, 0.6274], ["Ge", "2b", 0.75, 0.25, 0.5], ["Ge", "2c", 0.25, 0.25, 0.8729]], "relaxed_in": "r²SCAN", "starting_structure": "a calculated one from the Open Quantum Materials Database", "slab": {"atoms": 20, "thickness_A": 20.1, "surface_cell": {"a": 4.31, "b": 4.31, "gamma": 90.0}}}, "ground_state": {"method": "r²SCAN", "program": "dft", "energy_above_hull_meV_per_atom": 0, "magnetic_order": "none"}, "notes_on_the_results": {"notes": ["Another cut of this face gives 1.55 J/m², as the mean of its two sides."]}, "run_times": {"this_property": ["The learned potential PET-OMat, first guess at the structure, which DFT may not use (10 atoms): 8 s on 4 vCPUs (Intel Xeon).", "The learned potential PET-OMat, screening and relaxations of candidate slabs, 4 runs (at most 112 atoms): from 42 s (1 face) to 4.4 min (13 faces) on 16 vCPUs (AMD EPYC), summing to 6.9 min.", "r²SCAN relaxation in a fixed cell, 5 runs (cell with vacuum): from 17 s (20 atoms, 81 k-points, 4 steps) to 1.7 min (30 atoms, 36 k-points, 7 steps) on 16 vCPUs, summing to 4.3 min.", "r²SCAN single point, 9 runs: from 10 s (10 atoms, 1,183 k-points) to 86 s (30 atoms, 65 k-points, cell with vacuum) on 16 vCPUs, summing to 4.5 min.", "Together these used 4.2 vCPU-hours.", "These runs were for 5 cuts of its faces together."]}}